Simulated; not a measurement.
{"formula": "Ba5Ag2F12", "space_group": "C2/m", "property": "band gap under pressure", "method": {"name": "r²SCAN, from cells of slightly less and more volume with the shape and atoms relaxed, at 0 K", "program": "dft", "known_error": "In our tests of r²SCAN on nine mostly stiff crystals without moments, the gap's dE/d ln V was on average 1.0 eV from the measured one and its dE/dP 7 meV per GPa, though a soft crystal's error per GPa can be many times that."}, "notes": ["The remaining notes are on the crystal's structure and ground state.", "r²SCAN puts Cu's and Ag's filled d levels too high, so such a compound's gap is typically 1 to 2 eV too narrow, and can close."], "caution": "Some of these results are doubtful; see the notes after them.", "structure": {"cell": {"a": 13.906, "b": 6.626, "c": 8.566, "beta": 106.61}, "sites": [["Ag", "4g", 0, 0.2127, 0], ["Ba", "2c", 0, 0, 0.5], ["Ba", "4i", 0.3029, 0, 0.1599], ["Ba", "4i", 0.3223, 0, 0.6556], ["F", "4i", 0.06, 0, 0.2462], ["F", "4i", 0.492, 0, 0.2121], ["F", "8j", 0.1598, 0.2469, 0.5835], ["F", "8j", 0.1735, 0.2858, 0.0849]], "relaxed_in": "r²SCAN", "starting_structure": "a calculated one from the Alexandria database"}, "values": {"gap_slope_with_pressure_meV_per_GPa": null, "gap_slope_with_log_volume_eV": null, "least_direct_gap_slope_with_log_volume_eV": null, "hydrostatic_bulk_modulus_GPa": null}, "ground_state": {"method": "r²SCAN", "program": "dft", "energy_above_hull_meV_per_atom": 97, "band_gap_eV": 3.16, "magnetic_order": "none"}, "notes_on_the_results": {"notes": ["Under pressure the structure rearranges, with atoms moving by up to 0.18 Å, so the numbers that follow may be far off, and don't count as results. With 2% less and more volume (steps of 0.02 in ln V), and the shape and atoms relaxed, the pressure changes by +0.59 and −0.71 GPa, which is a bulk modulus of 32.5 GPa. Each 1% of volume changes a by 0.86%, b by −0.22% and c by 0.52%, and the angles too. The r²SCAN gap changes by −44 meV when squeezed and by +45 meV when stretched, so dE/d ln V is 2.21 eV and dE/dP is −68.1 meV per GPa. The gap stays direct, so the least direct gap has nearly the same slope.", "A small strain leads to a lower energy, so the structure may be unstable, and these results are for it with its symmetry kept."]}, "run_times": {"this_property": ["r²SCAN relaxation in a fixed cell, 9 runs (19 atoms, 120 k-points): from 14 s (1 step) to 28 s (5 steps) on 16 vCPUs (AMD EPYC), summing to 3.4 min.", "r²SCAN single point with band energies, 3 runs (19 atoms, 30 k-points, bands at 42 k-points): 8 to 11 s each on 16 vCPUs (AMD EPYC), summing to 28 s.", "Together these used 62 vCPU-minutes."]}}